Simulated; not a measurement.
{"formula": "Sn4TeS3", "space_group": "Pm", "property": "Bader charges", "method": {"name": "r²SCAN+rVV10, with Bader's analysis of the density", "program": "our DFT code", "known_error": "In our tests on over 100 crystals, our DFT code's and VASP's mean charges of an element differed by 0.01 e in the median, and by about 0.3 e at most, in perchlorates, where our DFT code's match a calculation with all the electrons."}, "notes": ["Sites are numbered by element in the order of the structure's list, and are given only where an element's atoms differ by 0.05 e or more.", "A Bader charge is not an oxidation state: in a salt it's usually smaller, and in an alloy it also counts how the atoms share the space.", "Our own script averages the atoms' charges, and gives any maximum of the density on a bond between two like atoms of a non-metal or metalloid to those atoms.", "The values leave out spin–orbit coupling.", "The remaining notes are on the crystal's structure and ground state.", "Without spin–orbit coupling, a narrow gap in r²SCAN+rVV10 of a compound of Sb, Te, Hg or Tl can be too wide as well as too narrow."], "values": {"mean_charges_e": {"Sn": 0.91, "Te": -0.66, "S": -1.0}, "charges_of_unlike_sites_e": {"Sn1": 0.91, "Sn2": 0.99, "Sn3": 0.76, "Sn4": 1.0}, "mean_basin_volumes_Å3": {"Sn": 24.1, "Te": 34.9, "S": 27.7}}, "structure": {"cell": {"a": 4.664, "b": 4.065, "c": 11.295, "beta": 90.16}, "sites": [["Sn", "1a", 0, 0, 0], ["Sn", "1a", 0.1955, 0, 0.4691], ["Sn", "1b", 0.4037, 0.5, 0.7254], ["Sn", "1b", 0.702, 0.5, 0.2116], ["Te", "1a", 0.8493, 0, 0.7415], ["S", "1a", 0.3414, 0, 0.2413], ["S", "1b", 0.351, 0.5, 0.9572], ["S", "1b", 0.8361, 0.5, 0.4359]], "relaxed_in": "r²SCAN+rVV10", "starting_structure": "a calculated one, made by putting other elements into a structure from the Materials Project or the Crystallography Open Database and relaxing it with the learned potential PET-OMat"}, "ground_state": {"method": "r²SCAN+rVV10", "program": "our DFT code", "energy_above_hull_meV_per_atom": 32, "magnetic_order": "none"}, "run_times": {"this_property": ["Our DFT code, r²SCAN+rVV10 single point with Bader charges (8 atoms, 192 k-points): 37 s on 4 vCPUs (AMD EPYC)."]}}